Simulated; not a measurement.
{"formula": "MgGa2Cl6", "space_group": "C2/c", "property": "orbital make-up of the electronic states", "method": {"name": "r²SCAN+rVV10, with Löwdin's projections of the states", "program": "our DFT code", "known_error": "In our tests on 61 crystals, our DFT code and VASP agreed within 0.05 eV on a centre and 1 point on a share nine times in ten, but another choice of orbitals often changes a share by 10 to 60% of itself, and typically moves a centre by 0.1 eV, or by 0.3 for an early metal's d and 0.7 for a metal's p."}, "notes": ["Our DFT code projects the states on free atoms' orbitals, made orthogonal by Löwdin's method, and our own script averages over energy, so counts and shares are approximate.", "A shell's centre is the mean energy of the middle 80% of its filled states, over all its element's atoms, and its marks are the means around their 10% and 90% points. Its count includes its share of the bonds, so a formally empty shell has one too.", "Energies are from the valence-band top, and states are counted down to −17 eV. A shell may have gaps between its marks, so its centre is a mean and needn't be a level. Weight in a distant band can pull a mark far out, and the centre too.", "The shares of the highest filled and the lowest empty state are means over any states that are degenerate with them. Those within 0.3 eV can differ, since a flatter band nearby can outweigh that state.", "The rest of the states lies in shells that aren't named, such as most elements' outer s, or in no orbital, as between the atoms. Most metals' empty p shells aren't projected on, so their neighbours' counts and shares take in part of that weight.", "The remaining notes are on the crystal's structure and ground state.", "The gap of a halide in r²SCAN+rVV10 is typically 25 to 35% too narrow, by our tests."], "caution": "The crystal's structure or ground state is in some doubt; see the notes after the results.", "structure": {"cell": {"a": 13.791, "b": 10.616, "c": 6.32, "beta": 100.92}, "sites": [["Mg", "4e", 0, 0.0518, 0.25], ["Ga", "8f", 0.0879, 0.4234, 0.2609], ["Cl", "8f", 0.1031, 0.0898, 0.5931], ["Cl", "8f", 0.1731, 0.425, 0.6118], ["Cl", "8f", 0.1269, 0.2502, 0.1152]], "relaxed_in": "r²SCAN+rVV10", "starting_structure": "a calculated one from the Alexandria database"}, "values": {"filled_shells": {"Ga 4s": {"electrons_per_atom": 1.0, "centre_eV": -6.25, "lower_mark_eV": -14.2, "upper_mark_eV": -1.0}, "Ga 4p": {"electrons_per_atom": 1.6, "centre_eV": null, "lower_mark_eV": null, "upper_mark_eV": -0.7}, "Cl 3p": {"electrons_per_atom": 5.5, "centre_eV": -1.92, "lower_mark_eV": -4.3, "upper_mark_eV": -0.4}}, "shares_within_0.3_eV_of_the_valence_band_top_percent": {"Cl 3p": 91, "Ga 4p": 5, "Ga 4s": 3, "the rest": 1}, "shares_within_0.3_eV_of_the_conduction_band_bottom_percent": {"Ga 4s": 48, "Cl 3p": 31, "Ga 4p": 10, "the rest": 11}, "shares_of_the_highest_filled_state_percent": {"Cl 3p": 86, "Ga 4p": 8, "Ga 4s": 5, "the rest": 1}, "shares_of_the_lowest_empty_state_percent": {"Ga 4s": 47, "Cl 3p": 30, "Ga 4p": 11, "the rest": 12}}, "ground_state": {"method": "r²SCAN+rVV10", "program": "our DFT code", "energy_above_hull_meV_per_atom": 65, "magnetic_order": "none"}, "notes_on_the_results": {"notes": ["Part of Ga 4p lies far down, among the s bands, which pull its lower mark down to −15.5 eV, and can pull its centre too, which comes out at −5.56 eV, so neither is given as a value.", "The remaining notes are on the crystal's structure and ground state.", "The crystal's relaxation moved far from the starting structure."]}, "run_times": {"this_property": ["Our DFT code, r²SCAN+rVV10 single point with density of states (18 atoms, 36 k-points, 441-point k-mesh for the density of states): 47 s on 16 vCPUs (Intel Xeon)."]}}